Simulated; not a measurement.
{"formula": "Au2AgIn", "space_group": "Fm-3m", "property": "plasma frequency and Fermi velocity", "method": {"name": "r²SCAN", "program": "The DFT code and BoltzTraP2 26.3.1", "known_error": "In our tests on 28 metals, its plasma frequencies missed the measured ones by 13% in the median and were mostly too high, most of all in the magnets Fe and FeSn, at 1.7 and 2.6 times the measured."}, "notes": ["BoltzTraP2 interpolated the bands from 104 irreducible k-points. The sums over the Fermi surface are at 300 K, without spin–orbit coupling. The plasma frequency is Drude's, unscreened. All electrons are taken to have one mean free path λ, which isn't calculated. Correlations that make electrons heavier are left out."], "values": {"plasma_frequency_eV": 8.47, "rms_fermi_velocity_1e5_m_per_s": 13.9, "resistivity_times_mean_free_path_1e-16_ohm_m2": 9.55}, "structure": {"cell": {"a": 6.659}, "sites": [["Au", "8c", 0.25, 0.25, 0.25], ["Ag", "4a", 0, 0, 0], ["In", "4b", 0.5, 0.5, 0.5]], "relaxed_in": "r²SCAN", "starting_structure": "a calculated one from the Alexandria database"}, "ground_state": {"method": "r²SCAN", "program": "dft", "energy_above_hull_meV_per_atom": 36, "magnetic_order": "none"}, "notes_on_the_results": {"notes": ["On their own k-mesh, these sums have 0.26 states per eV and atom at the Fermi level.", "The remaining notes are on the crystal's structure and ground state.", "Another structure of this formula, one from Alexandria in space group Pmmn, lies 12 meV per atom below the crystal."]}, "run_times": {"this_property": ["r²SCAN single point with band energies, 3 runs (4 atoms, 9×9×9 k-mesh): from 8 s (bands at 45 k-points) to 15 s (bands at 320 k-points) on 4 vCPUs (Intel Xeon), summing to 33 s.", "BoltzTraP2, band interpolation and Boltzmann transport, 2 runs (4 atoms, 3 bands): 6 s (45 irreducible k-points) and 6 s (104 irreducible k-points) on 4 vCPUs (AMD EPYC).", "Together these used 3.0 vCPU-minutes."]}}